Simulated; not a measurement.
{"formula": "ScAuSi", "space_group": "P6_3mc", "property": "Mössbauer parameters", "of": {"nucleus": "197Au"}, "method": {"name": "r²SCAN", "program": "dft", "known_error": "Those of linear gold(I) were 11 to 38% too small, and those of square-planar gold(III) up to 1.9 mm/s off, most of all where the measured one is near zero."}, "notes": ["Spin–orbit coupling is left out, which can move the gradients at and beside Au. In our tests it moved some heavy elements' by next to nothing, and Bi's in Bi₂Se₃ by over half.", "The line was fitted to shifts from −1.47 to +2.45 mm/s, so one outside that range may be further off."], "structure": {"cell": {"a": 4.251, "c": 6.818}, "sites": [["Sc", "2a", 0, 0, 0], ["Au", "2b", "1/3", "2/3", 0.2005], ["Si", "2b", "1/3", "2/3", 0.7956]], "relaxed_in": "r²SCAN", "starting_structure": "a calculated one from the Open Quantum Materials Database"}, "values": {"sites": {"Au": {"isomer_shift_mm_per_s": null, "quadrupole_splitting_mm_per_s": 0.85, "Vzz_1e21_V_per_m2": 8.04, "asymmetry": 0, "Vzz_axis": "along c (towards a neighbouring Si)"}}}, "ground_state": {"method": "r²SCAN", "program": "dft", "energy_above_hull_meV_per_atom": 0, "magnetic_order": "none"}, "notes_on_the_results": {"notes": ["The parameters are for atoms at rest. Velocities are for the γ ray of 77.3 keV. The splitting has the sign of eQVzz, for the ground level's tabulated quadrupole moment Q of +547 mb (Stone, IAEA, INDC(NDS)-0833, 2021).", "At Au the isomer shift comes out as +3.84 mm/s.", "By Löwdin's projections in the DFT code, Au's d orbitals hold 9.52 electrons, and dxy + dx²−y² − (dxz + dyz)/2 − dz² is −0.07, with z along the axis of Vzz. These counts move charge from anions to cations, so they compare only between sites with like neighbours, and to about 0.03 electron. A positive imbalance makes Vzz more positive, but uneven p orbitals, which aren't counted, often outweigh it.", "The isomer shift is against a source in Pt, from the density at the nucleus by a straight line that is fitted to the measured shifts of 12 sites. It misses those by nearly a fifth of their range, so the shift isn't given as a value."]}, "run_times": {"this_property": ["r²SCAN single point with electric field gradients (6 atoms, 4,332 k-points): 84 s on 4 vCPUs (Intel Xeon).", "r²SCAN single point with electric field gradients on a coarser k-mesh as a check (6 atoms, 2,250 k-points): 55 s on 4 vCPUs (Intel Xeon).", "r²SCAN single point (6 atoms, 1,152 k-points): 29 s on 4 vCPUs (Intel Xeon).", "Together these used 11 vCPU-minutes."]}}